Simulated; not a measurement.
{"formula": "LiAgYCl5", "space_group": "C2/c", "property": "relaxed structure and formation energy", "method": {"name": "r²SCAN+rVV10", "program": "dft"}, "notes": ["A learned potential took the relaxation's first steps, and DFT finished it. No distortion of lower symmetry was looked for, except any that an order of spins or orbitals brings, so the crystal may be unstable against one.", "The hull is built from a list of measured and predicted phases of these elements, in the same method. Most of those were relaxed by a learned potential and then loosely by DFT, which in a few left the potential's cell as it was.", "In our tests the cohesive energies of 22 transition metals missed by 0.4 eV per atom on average, and a compound carries its elements' errors in proportion.", "A label such as Cl1 counts that element's sites, in the structure's order.", "The formation energy is relative to bcc Li, fcc Ag, hcp Y (ferromagnetic in r²SCAN+rVV10, unlike the real metal; the moments lower that metal by about 40 meV per Y atom) and Cl₂ molecules.", "Our list of phases has no other structure of this formula, so none was compared.", "r²SCAN+rVV10 puts Cu's and Ag's filled d levels too high, so such a compound's gap is typically 1 to 2 eV too narrow, and can close."], "values": {"formation_energy_eV_per_atom": -2.007, "energy_above_hull_meV_per_atom": 46, "cohesive_energy_eV_per_atom": 3.97, "band_gap_eV": 3.91, "gap_is_direct": true, "least_direct_gap_eV": 3.91, "density_g_per_cm3": 3.18, "volume_Å3_per_atom": 24.88, "magnetic_order": "none", "dimensions_of_bonding": 3, "is_polar": false, "nearest_neighbours_Å": {"Li–Cl": 2.36, "Ag–Cl": 2.56, "Y–Cl": 2.63}, "neighbours": {"Li": "4 Cl (2 at 2.36 and 2 at 2.39 Å) [LiCl₄ tetrahedron, angles 100 to 123°]", "Ag": "4 Cl (2 at 2.56 and 2 at 2.72 Å) [AgCl₄, with angles of 88, 90, 115 and 140°]", "Y": "6 Cl (2 at 2.63, 2 at 2.64 and 2 at 2.65 Å) [YCl₆ octahedron]", "Cl1": "2 Y at 2.64 Å (129° apart)", "Cl2": "1 Li at 2.39 Å, 1 Y at 2.65 Å and 1 Ag at 2.72 Å", "Cl3": "1 Li at 2.36 Å, 1 Ag at 2.56 Å and 1 Y at 2.63 Å"}, "shortest_distances_of_other_pairs_Å": {"Li–Ag": 3.43, "Ag–Y": 3.65}, "lowest_mixture_of_other_formulas": [{"formula": "YCl3", "space_group": "Cmcm", "share_of_atoms": 0.5, "formation_energy_eV_per_atom": -2.705, "structure_is_from": "our own calculations"}, {"formula": "AgCl", "space_group": "Fm-3m", "share_of_atoms": 0.25, "formation_energy_eV_per_atom": -0.673, "structure_is_from": "the Materials Project"}, {"formula": "LiCl", "space_group": "Fm-3m", "share_of_atoms": 0.25, "formation_energy_eV_per_atom": -2.126, "structure_is_from": "the Materials Project"}], "energy_above_that_mixture_meV_per_atom": 46}, "structure": {"cell": {"a": 7.195, "b": 12.352, "c": 9.533, "beta": 110.02}, "sites": [["Li", "4e", 0, 0.285, 0.25], ["Ag", "4e", 0, 0.5623, 0.25], ["Y", "4a", 0, 0, 0], ["Cl", "4e", 0, 0.9082, 0.25], ["Cl", "8f", 0.1551, 0.404, 0.4548], ["Cl", "8f", 0.1819, 0.173, 0.1427]], "relaxed_in": "r²SCAN+rVV10", "before_relaxation": {"source": "a calculated one from the Alexandria database", "space_group": "C2/c", "cell": {"a": 7.543, "b": 12.642, "c": 9.83, "beta": 112.31}, "sites": [["Li", "4e", 0, 0.2831, 0.25], ["Ag", "4e", 0, 0.5704, 0.25], ["Y", "4a", 0, 0, 0], ["Cl", "4e", 0, 0.9164, 0.25], ["Cl", "8f", 0.1626, 0.4085, 0.445], ["Cl", "8f", 0.1767, 0.1715, 0.1449]]}}, "notes_on_the_results": {"notes": ["Through its 4 Cl, Li shares an edge with 1 Ag, and corners with 2 Ag and 4 Y. Through its 4 Cl, Ag shares edges with 1 Li and 2 Y, and corners with 2 Li. Through its 6 Cl, Y shares edges with 2 Ag, and corners with 4 Li and 2 Y (Y–Cl–Y 129°).", "The YCl₃ in the mixture lies 29 meV per atom below a measured form, which is in space group C2/m (COD 1528118).", "No moments survive from a start with parallel spins.", "The band gap is direct, at Γ."], "on_the_method": {"known_error": "On compounds with a large volume per atom in our tests, it missed measured formation enthalpies by 0.06 eV per atom and volumes by 1.7% on average. Its competing phases and elements may have used any of our builds. Put on one zero, their energies agreed within 0.13 meV per atom in nine of ten, but about one magnetic run in fifty ended in another state."}}, "run_times": {"relaxation_and_ground_state": ["The learned potential PET-MAD, first guess at the structure, which DFT may not use (16 atoms): 13 s on 4 vCPUs (AMD EPYC).", "r²SCAN+rVV10 single point (16 atoms, 24 k-points, spin-polarised): 15 s on 4 vCPUs (AMD EPYC).", "r²SCAN+rVV10 single point (16 atoms, 96 k-points): 11 s on 16 vCPUs (Intel Xeon).", "r²SCAN+rVV10 relaxation (16 atoms, 24 k-points, 6 steps): 11 s on 16 vCPUs (Intel Xeon).", "r²SCAN+rVV10 single point with band energies (16 atoms, 24 k-points, bands at 76 k-points): 14 s on 16 vCPUs (Intel Xeon).", "r²SCAN+rVV10 single point with band energies (16 atoms, 24 k-points, bands at 5 k-points): 12 s on 4 vCPUs (Intel Xeon).", "Together these used 12 vCPU-minutes."]}}